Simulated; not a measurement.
{"formula": "Cs3K2VF9", "space_group": "C2/m", "property": "band gap", "method": {"name": "HSE06, without phonons or spin–orbit coupling", "program": "dft", "known_error": "In our tests on 44 magnetic insulators of 3d metals, HSE06 missed the measured gap, mostly an edge of absorption, by 0.7 eV on average, and was usually too wide."}, "notes": ["Excitations within a partly filled d shell can absorb light far below this gap.", "Coordinates of k are in the reciprocal axes of the conventional cell.", "The remaining notes are on the crystal's structure and ground state.", "r²SCAN+U can choose the wrong magnetic order, or give one to a crystal that really has none.", "A U can give moments to a compound with one d electron that really has none, as it does the metal SrVO₃, and VO₂, whose ions really pair.", "With a U, an order of the d orbitals can distort a crystal far more than it really does."], "caution": "The crystal's structure or ground state is in some doubt; see the notes after the results.", "values": {"band_gap_eV": 3.4, "gap_type": "direct", "valence_top_at": "zone-boundary point k = (1, 0, −0.5)", "conduction_bottom_at": "zone-boundary point k = (1, 0, −0.5)", "least_direct_gap_eV": 3.4, "sizes_of_the_largest_moments_within_atomic_spheres_μB": {"V": 0.78}}, "structure": {"cell": {"a": 11.475, "b": 6.628, "c": 7.993, "beta": 90.34}, "sites": [["Cs", "2a", 0, 0, 0], ["Cs", "4i", 0.3326, 0, 0.7299], ["K", "4i", 0.3333, 0, 0.1986], ["V", "2c", 0, 0, 0.5], ["F", "2b", 0, 0.5, 0], ["F", "4e", 0.25, 0.25, 0], ["F", "4i", 0.1342, 0, 0.3685], ["F", "8j", 0.0638, 0.1996, 0.6323]], "relaxed_in": "r²SCAN+U (U = 1 eV on V)", "starting_structure": "a calculated one from the Alexandria database"}, "ground_state": {"method": "r²SCAN+U", "program": "dft", "energy_above_hull_meV_per_atom": 22, "band_gap_eV": 1.5, "magnetic_order": "ferromagnetic", "kind_of_order_is_decided_in_this_method": false}, "notes_on_the_results": {"notes": ["Both edges belong to the majority spin.", "The conduction bands are as low at the zone-boundary point k = (1, 0, 0), to within 0.01 eV.", "The remaining notes are on the crystal's structure and ground state.", "The crystal's structure is within 0.1 Å of space group P-3m1.", "The crystal's relaxation began in space group P-3m1 with 15 atoms in the primitive cell, and didn't keep that symmetry.", "The magnetic order is undecided, since the lowest states are too close to rank with confidence."]}, "run_times": {"this_property": ["HSE06 single point with band energies (15 atoms, 36 k-points, bands at 3 k-points, spin-polarised): 55 s on 16 vCPUs (Intel Xeon)."]}}